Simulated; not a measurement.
{"formula": "CsCuZrS3", "space_group": "Cmcm", "property": "relaxed structure and ground state", "method": {"name": "r²SCAN", "program": "VASP 6.6.1", "in_general": "The crystal is relaxed with density functional theory in VASP, a plane-wave PAW code, using r²SCAN, a meta-GGA functional, with spin. DFT starts from a learned potential's guess (PET-MAD or PET-OMat) where that lies near the starting structure, and from the starting structure too where the guess goes far. A few collinear magnetic orders are tried wherever a moment survives, and the relaxation keeps the starting symmetry unless such an order lowers it. All this is at 0 K, for perfectly ordered crystals, without zero-point energy, spin–orbit coupling, a Hubbard U or long-range dispersion forces. VASP gives the energies, forces and stresses, and our own optimiser moves the atoms and the cell, with the stress corrected for the finite cutoff."}, "values": {"volume_Å3_per_atom": 24.13, "density_g_per_cm3": 4.4, "formation_energy_eV_per_atom": -1.508, "cohesive_energy_eV_per_atom": 4.68, "band_gap_eV": 0.88, "least_direct_gap_eV": 0.88, "magnetic_order": "none"}, "structure": {"cell": {"a": 3.787, "b": 15.514, "c": 9.856}, "sites": [["Cs", "4c", 0, 0.2581, 0.25], ["Cu", "4c", 0, 0.5338, 0.25], ["Zr", "4a", 0, 0, 0], ["S", "4c", 0, 0.946, 0.25], ["S", "8f", 0, 0.3901, 0.5522]], "relaxed_in": "r²SCAN", "starting_structure": "a calculated one from the Alexandria database", "before_relaxation": {"space_group": "Cmcm", "cell": {"a": 3.808, "b": 15.649, "c": 9.885}, "sites": [["Cs", "4c", 0, 0.2571, 0.25], ["Cu", "4c", 0, 0.532, 0.25], ["Zr", "4a", 0, 0, 0], ["S", "4c", 0, 0.9441, 0.25], ["S", "8f", 0, 0.3905, 0.5526]]}}, "notes_on_the_results": {"notes": ["Relaxed CsCuZrS₃: space group Cmcm, 12 atoms in the primitive cell, 24.13 Å³ per atom, 4.40 g/cm³", "Neighbours: Cs has 8 S (2 at 3.48, 4 at 3.56 and 2 at 3.61 Å). Cu has 4 S (2 at 2.28 and 2 at 2.33 Å) and 4 Zr at 3.15 Å [CuS₄ tetrahedron, angles 108 to 118°]. Zr has 6 S at 2.60 Å and 4 Cu at 3.15 Å [ZrS₆ octahedron, angles 86 to 94°]. S1 has 2 Cu at 2.33 Å (109° apart), 2 Zr at 2.60 Å and 2 Cs at 3.48 Å. S2 has 1 Cu at 2.28 Å, 2 Zr at 2.60 Å and 3 Cs (2 at 3.56 and 1 at 3.61 Å). The shortest Cs–Cs distance is 3.79 Å, Cu–Cu 3.79 Å, Zr–Zr 3.79 Å and Cs–Cu 3.96 Å.", "Formation energy: −1.508 eV per atom, from bcc Cs (space group Im-3m), fcc Cu (space group Fm-3m), ω-Zr (space group P6/mmm, lower in r²SCAN than its usual form) and orthorhombic S₈ (space group Fddd).", "Magnetism: no moments survive from a start with parallel spins.", "Band gap (r²SCAN): 0.88 eV, direct, at Γ."]}, "run_times": {"this_calculation": ["The learned potential PET-MAD, first guess at the structure, which DFT may not use (12 atoms): 10 s on 4 vCPUs (Intel Xeon).", "VASP, r²SCAN single point, 3 runs (12 atoms): from 3.2 min (81 k-points) to 4.7 min (80 k-points) on 4 vCPUs (AMD EPYC), summing to 12 min.", "The learned potential PET-OMat, finite-difference Hessian to precondition DFT's relaxation (12 atoms): 10 s on 4 vCPUs (AMD EPYC).", "VASP, r²SCAN relaxation (12 atoms, 48 k-points, 3 steps): 3.1 min on 16 vCPUs (Intel Xeon).", "VASP, r²SCAN single point with band energies (12 atoms, 80 k-points, bands at 107 k-points): 5.4 min on 16 vCPUs (AMD EPYC).", "Together these used 3.1 vCPU-hours."]}}